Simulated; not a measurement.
{"property": "core-level binding energies and their shifts (XPS)", "surface": "Ge(100)-(2×1), with one H on each dimer atom", "species": "What this step leaves on the surface.", "step": "Ligand's swap with surface hydrogen, on Ge(100)-(2×1), with one H on each dimer atom: ZnEt₂ swaps Et for the hydrogen of Ge–H", "equation": "Ge–H* + ZnEt₂ → Ge–Et* + ZnHEt", "notation": "A star marks what is bound to the surface. Et is ethyl.", "molecules": ["ZnEt₂, diethylzinc (DEZ)"], "structure_from": "r²SCAN+rVV10 in our DFT code relaxed it, after a search with a learned potential. In that functional the step's energy is -0.27 eV, where a negative one is downhill. That doesn't show that the step occurs, and the product may have lower forms.", "series": ["Core levels after a step on several surfaces: ZnEt₂ swaps Et for the hydrogen of X–H, changing the surface"], "slab": "The slab was cut from the bulk crystal, with 7 atomic layers and an H-capped back. The lowest 2 layers and their H are held. Here its cell has 56 Ge, 28 H and 2 C in all, on 1.28 nm², which makes 0.78 of the added species per nm².", "definition": "A binding energy is the energy that takes one electron out of that atom's core shell, with the other electrons relaxed and the nuclei held, as in the main line of an X-ray photoelectron spectrum (XPS). It counts from the clean face's vacuum level, with the substrate's own lines held where they are on the clean face, as spectra are aligned in practice. A measured spectrum counts from the sample's Fermi level, and so lies several eV lower, so it's the distances between the lines here, the substrate's included, that compare with one. A shift is this line less the other, so that a positive one is a higher binding energy. Its initial-state part is the change in the depth of the shell's Kohn–Sham level without a hole, and its final-state part is the rest, which is negative where the hole is better screened. Satellites, multiplets and vibrations are left out.", "method": "Plane-wave PAW DFT in VASP 6.6.1, in r²SCAN, HSE06 and PBEsol, all on that one structure, with a cutoff of 450 eV, real-space projectors, Gaussian smearing of 0.05 eV, a shifted 2×2 mesh, and the Coulomb kernel cut off across the vacuum. The PAW files are Ge_d, H and C. Each energy is the difference of two self-consistent total energies, with and without the hole (ΔSCF). The hole is spherical and has no spin, and the rest of the core is frozen. The runs have no spin. The electron leaves the slab. Our own classical correction turns the thin slab, with a hole in every cell, into a thick solid with one hole. It treats the hole as a charge in a layered dielectric (after Komsa and Pasquarello, Phys. Rev. Lett. 110, 095505, 2013), whose permittivity is the slab's own answer to a field in r²SCAN. With a hole the bands' fillings are held, with few or no empty bands, so VASP's warnings of too few bands and of their order are expected. The energy is minimised until a step gains under 3 meV, or for at most 16 steps (twice, if those still gain over 30), in PBEsol from the ground state's orbitals, and then in each other functional from the last one's. That aims at the state which grows out of the ground state, though where the hole pulls an empty level down, electrons can drift into it. Ge's 3d shell is in the valence, so a hole in its 3p shell stands in for one in 3d. HSE06 took one point of that mesh, plus r²SCAN's change from there to the whole mesh. Charges are Bader's, from critic2, and count the hole's own. They're only a rough guide to a shift, since a hole makes its atom's basin swell, and the border between two atoms of one element moves easily. So a species' gain of Bader electrons overstates what the hole draws from the slab, most of all where its atom is bonded to the surface. A bond here is a distance within about 0.4 Å of the sum of two covalent radii.", "scale": "The calculation gives only differences, so each functional is made to match one measured line of each element, which no shift depends on: C 1s at 290.84 eV in CH4 gas (as given by Wang and Chong, 2025); Ge 3d5/2 at 36.85 eV in GeH4 gas (our estimate from the unresolved doublet's 36.9 eV in Perry and Jolly, 1973, on a later calibration).", "known_errors": "Our lab check was on bare and ended faces of Si, Ge, diamond and SiC, small organic molecules on Si and Ge, and bare III–V faces. r²SCAN missed 31 measured shifts between two lines of one element in one sample by 0.12 eV on average, or 25% of their mean size (HSE06 by 0.12 eV and PBEsol by 0.14 eV), and by 0.6 at most, and had the right sign in 24 of the 25 of 0.2 eV or more. It missed 6 distances between lines of unlike elements by 0.17 eV on average, or 0.06% (HSE06 by 0.16 eV and PBEsol by 0.24 eV), and by 0.3 at most. In a change of those from one species or surface to another it missed by 0.23 eV, or 25% of the changes' mean size. That met our own marks. On the molecules by which we chose the PAW files, r²SCAN's shifts differed on average from those of all-electron PySCF, whose whole core relaxes, by 0.05 eV for C (1%; 10 molecules; 0.03 eV in the final-state part alone) and 0.04 eV for Ge (1%; 5 molecules; 0.10 eV in the final-state part alone). In tests on a few insulators and semiconductors, a line moved by 0.03 eV on average and 0.16 at most with the holes twice as far apart, at the same coverage (21 holes, in PBEsol); by 0.03 eV on average and 0.10 at most with a thicker slab (9 holes, in PBEsol); by 0.01 eV on average and 0.08 at most with a finer k-mesh (15 holes, in PBEsol); by 0.03 eV on average and 0.13 at most with a cutoff of 600 eV and exact projectors (9 holes, in r²SCAN). No shift of a surface species from a free molecule was checked against measurements, and such a one also has the error of the face's vacuum level. The lines are for this coverage, and include the field of the species in the other cells. In three PBEsol tests outside metals, a quarter of the coverage moved a line by 0.14 to 0.37 eV, or 14 to 27% of the species' change to the vacuum level. A line also depends on its structure: bonds 0.02 Å shorter moved one molecule's Hf 4f by 0.22 eV.", "substrate": {"about": "Its own lines are of a hole on one atom near the clean slab's middle, which is only 4 Å under its outermost atoms, moved by their initial-state shifts to the mean of that element's atoms there.", "binding_energy_eV": {"Ge 3d5/2": {"r²SCAN": 33.66, "HSE06": 33.71, "PBEsol": 33.7}}, "standard_deviation_of_those_atoms'_levels_in_r²SCAN_eV": {"Ge": 0.12}, "electronic_permittivity_in_the_slab's_middle_in_r²SCAN": 15.1, "change_of_the_vacuum_level_from_the_clean_face's_in_r²SCAN_eV": -0.19}, "lines": [{"line": "C 1s", "atom": "C1", "which_is": "C in C2H5, bonded to 2 H and C, and to Ge of the surface", "atoms_like_it_with_itself": 1, "bond_lengths_ang": {"H": [1.09, 1.09], "C": [1.52], "surface Ge": [1.97]}, "height_over_the_clean_face's_outermost_heavy_atom_ang": 1.9, "binding_energy_eV": {"r²SCAN": 288.73, "HSE06": 288.74, "PBEsol": 288.78}, "shifts": [{"from": "free ZnEt2's C bonded to 2 H, C and Zn", "eV": {"r²SCAN": -0.73, "HSE06": -0.73, "PBEsol": -0.83}, "initial-state_part_in_r²SCAN_eV": 1.16, "final-state_part_in_r²SCAN_eV": -1.89}], "in_r²SCAN": {"bader_charge_without_and_with_the_hole_e": [-0.3, -1.17], "species'_gain_of_bader_electrons_with_the_hole": 0.49, "correction_for_the_hole's_images_already_included_eV": 2.53}}, {"line": "C 1s", "atom": "C2", "which_is": "C in C2H5, bonded to 3 H and C", "atoms_like_it_with_itself": 1, "bond_lengths_ang": {"H": [1.09, 1.09, 1.09], "C": [1.52]}, "height_over_the_clean_face's_outermost_heavy_atom_ang": 1.9, "binding_energy_eV": {"r²SCAN": 289.32, "HSE06": 289.31, "PBEsol": 289.28}, "shifts": [{"from": "free ZnEt2's C bonded to 3 H and C", "eV": {"r²SCAN": -1.05, "HSE06": -1.06, "PBEsol": -1.13}, "initial-state_part_in_r²SCAN_eV": 0.63, "final-state_part_in_r²SCAN_eV": -1.68}], "in_r²SCAN": {"bader_charge_without_and_with_the_hole_e": [0.04, -1.12], "species'_gain_of_bader_electrons_with_the_hole": 0.25, "correction_for_the_hole's_images_already_included_eV": 2.61}}, {"line": "Ge 3d5/2", "atom": "Ge3", "which_is": "surface Ge bonded to 3 Ge, and to C of the species", "atoms_like_it_with_itself": 1, "bond_lengths_ang": {"Ge": [2.45, 2.45, 2.49], "species C": [1.97]}, "height_over_the_clean_face's_outermost_heavy_atom_ang": 0.0, "binding_energy_eV": {"r²SCAN": 33.73, "HSE06": 33.78, "PBEsol": 33.76}, "shifts": [{"from": "the substrate's own line", "eV": {"r²SCAN": 0.07, "HSE06": 0.07, "PBEsol": 0.06}, "initial-state_part_in_r²SCAN_eV": -0.11, "final-state_part_in_r²SCAN_eV": 0.18}], "in_r²SCAN": {"bader_charge_without_and_with_the_hole_e": [0.39, 0.05], "correction_for_the_hole's_images_already_included_eV": 2.22}}], "agreement_of_the_functionals": {"shifts_whose_sign_they_agree_on": 2, "shifts_whose_sign_they_disagree_on": 0, "other_shifts_within_0.1_eV_of_zero_in_one_or_more": 1, "their_mean_span": "0.07 eV, or 11% of the shifts' mean size"}, "clean_face's_top_atoms'_binding_energies_in_r²SCAN_eV": ["Ge bonded to H and 3 Ge, 0.0 Å deep: 33.81", "Ge bonded to 4 Ge, 1.3 Å deep: 33.65"], "structure": {"about": "In Å, with z along the outward normal. The atoms with lines are numbered, and the rest of the species and the slab's nearest atoms follow.", "cell_ang": [[11.313, 0.0, 0.0], [0.0, 11.313, 0.0], [0.0, 0.0, 23.0]], "atoms": ["C1 0.00 0.00 0.00", "C2 -1.08 1.07 0.02", "Ge3 0.49 -0.49 -1.85", "H -1.98 0.74 -0.49", "H -1.35 1.35 1.04", "H -0.74 1.98 -0.49", "H 0.91 0.33 0.50", "H -0.33 -0.91 0.50", "Ge -1.38 -1.43 -3.13", "Ge 1.43 1.38 -3.13", "Ge 2.25 -2.25 -1.89", "H -3.10 3.10 -0.42", "H -2.73 -2.93 -0.44", "H 2.93 2.74 -0.44", "H 2.64 -2.64 -0.45", "Ge -3.44 3.44 -1.88"]}, "run_times": ["the ground state of a slab in VASP, in PBEsol and then r²SCAN, with its answer to a field (86 atoms): 939 s on 16 vCPUs (Intel Xeon).", "the ground state of a slab in VASP, in PBEsol and then r²SCAN and then HSE06 (86 atoms): 1,876 s on 16 vCPUs (Intel Xeon).", "a core hole of a slab in VASP, in PBEsol and then r²SCAN, 3 runs (86 atoms): 444 to 685 s each on 16 vCPUs (AMD EPYC, Intel Xeon).", "a core hole of a slab in VASP, in PBEsol and then r²SCAN and then HSE06, 3 runs (86 atoms): 1,233 to 1,926 s each on 16 vCPUs (AMD EPYC)."]}